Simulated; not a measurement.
{"formula": "RbPbIO6", "space_group": "P6_322", "property": "piezoelectric response", "method": {"name": "r²SCAN, from the Berry phases and stresses of strained cells, the Born charges and the vibrations at Γ, at 0 K", "program": "dft", "known_error": "In our tests of r²SCAN on three crystals like wurtzite, d₃₃ was 2 to 20% from the measured one, and a soft crystal's coefficients, or those whose electrons' and atoms' parts largely cancel, can be much further off."}, "notes": ["The coefficients are the independent ones of one domain, in Voigt's notation, with x along a and y in the plane of a and b. e is for a held strain, and d for a free crystal. Both change sign in the inverted crystal.", "The values leave out spin–orbit coupling.", "The remaining notes are on the crystal's structure and ground state.", "The gap in r²SCAN is typically 20 to 30% too narrow, by our tests."], "caution": "Some of these results are doubtful; see the notes after them.", "values": {"largest_longitudinal_e_C_per_m2": 0.0, "largest_longitudinal_d_pC_per_N": 0.0, "largest_shear_d_pC_per_N": 0.2, "size_of_hydrostatic_d_pC_per_N": 0.0, "largest_longitudinal_g_mV_m_per_N": 0.0, "largest_thickness_coupling_k2_percent": 0.0, "largest_shear_thickness_coupling_k2_percent": 0.0, "largest_clamped_film_e31f_C_per_m2": 0.0, "largest_harvesting_figure_GPa": 0.0, "e_C_per_m2": {"e14": 0.0}, "d_pC_per_N": {"d14": -0.2}, "elastic_constants_GPa": {"C11": 128, "C12": 79.1, "C13": 17.8, "C33": 38.8, "C44": 13.1}}, "structure": {"cell": {"a": 5.469, "c": 12.496}, "sites": [["Rb", "2a", 0, 0, 0], ["Pb", "2c", "1/3", "2/3", 0.25], ["I", "2d", "1/3", "2/3", 0.75], ["O", "12i", 0.039, 0.3994, 0.8387]], "relaxed_in": "r²SCAN", "starting_structure": "a calculated one from the Materials Project"}, "ground_state": {"method": "r²SCAN", "program": "dft", "energy_above_hull_meV_per_atom": 33, "magnetic_order": "none"}, "notes_on_the_results": {"notes": ["Its symmetry allows a shear response alone, and no longitudinal one. Of e₁₄, −0.04 comes from the electrons with the atoms held, and +0.04 from the atoms' shifts.", "A plate's most nearly longitudinal thickness vibration has a coupling k² of under 0.1%, however the plate is cut. A shear thickness vibration's k² is under 0.1% in any cut.", "In a film that its substrate holds in the plane, the transverse coefficient e₃₁,f, which is the charge on its faces for a stretch in the plane, is up to 0.00 C/m² in size, with the film's normal along any direction normal to c. The harvesting figure e₃₁,f²/ε is under 0.1 GPa.", "The largest shear coefficient of any cut is 0.2 pC/N in size, with the field along any direction normal to c, and the shear in the plane normal to the field. The crystal isn't polar, so an equal pressure on all sides gives no polarisation.", "No total e here reaches 0.1 C/m², and two programs' values can differ by 0.02 C/m², so e and the figures that follow from it are rough.", "Without the outer atoms of its molecular groups or complex anions, the crystal is within 0.2 Å of having an inversion centre. So the effect rests on the orientation that those have here."]}, "run_times": {"this_property": ["r²SCAN DFPT Γ-point phonons, permittivity and Born charges with their ground state (18 atoms, 75 k-points, further k-points of its own for the field's response): 66 s on 16 vCPUs (AMD EPYC).", "r²SCAN single point with Berry-phase polarisation, 5 runs (18 atoms, 50 k-points): 14 to 23 s each on 4 vCPUs (AMD EPYC), summing to 88 s.", "Together these used 23 vCPU-minutes."]}}